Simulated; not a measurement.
{"series": "Core levels after adsorption of Cl2 on the metals, nitrides and oxides that meet in selective deposition", "what_changes": "the surface", "about": "These values are gathered from the members' own records, and the series may have further members that aren't given here. A pair of members is compared in the methods that have both. The methods disagree on it if two put it in opposite orders, each by more than any stated margin, and it's otherwise too close to tell if one is within that margin. Signs are counted likewise. A percentage is null where the mean size is within the margin. Agreement between methods doesn't show that they're right.", "quantities": [{"quantity": "Cl 2p3/2 binding energy from the clean face's vacuum level, in eV", "methods_and_checks": ["Plane-wave PAW DFT in VASP 6.6.1, as the difference of total energies with and without a core hole, corrected on a surface for the hole's periodic images. Each functional takes the same structure, which r²SCAN+rVV10 in our DFT code relaxed, mostly from a learned potential's proposal. Each element's binding energies are tied to one measured line, so the functionals' agreement on their size shows little, and it's their changes between members that test them. The runs have a frozen core, and on our test molecules r²SCAN's 2p shifts of Al, Si, P and S were on average 6 to 7% larger than all-electron PySCF's, by up to 0.6 eV, and some metals' were off by as large a share or more. A small shift whose initial- and final-state parts nearly cancel can be off by a larger one. A member with unlike atoms of an element gives the sort that its note names. Unless the quantity names an element, that atom can be of another element from one member to the next, as the one that binds comes first. Outside metals each face has its own zero, its vacuum level, so a change of binding energy between faces includes that of their potentials, and spectra wouldn't show it as it stands. Members can differ in their site and coverage, and their own records have the known errors."], "members": [{"member": "β-Si₃N₄(0001) with 6.0 NH₂ and 6.0 NH per nm²", "note": "2p3/2 of Cl in Cl2 (which has no bond to the surface), bonded to Cl; the mean of 1 at 202.33 and 1 at 203.59 in r²SCAN; its own record has a doubt; its sort is unchecked against measurements. At least one line's energy was slow to settle, probably as electrons drifted into a level that the hole pulls down, so every functional's value may include some or all of that transfer. At least one line's values, but for PBEsol's, are from a second start, which stops sooner, with less transfer of electrons, and where a transfer is real the first may be the better.", "HSE06": 203.08, "PBEsol": 202.91}, {"member": "hydroxylated monoclinic HfO₂(-111), with 2.3 terminal OH and 2.3 bridging OH per nm²", "note": "2p3/2 of Cl in Cl2, bonded to Cl, and to Hf of the surface; its own record has a doubt; its sort is unchecked against measurements. Its energy was slow to settle, probably as electrons drifted into a level that the hole pulls down, so every functional's value may include some or all of that transfer. Its values, but for PBEsol's, are from a second start, which stops sooner, with less transfer of electrons, and where a transfer is real the first may be the better.", "r²SCAN": 205.57, "HSE06": 205.82, "PBEsol": 205.44}]}, {"quantity": "shift from free Cl2's Cl bonded to Cl, in eV", "methods_and_checks": ["Plane-wave PAW DFT in VASP 6.6.1, as the difference of total energies with and without a core hole, corrected on a surface for the hole's periodic images. Each functional takes the same structure, which r²SCAN+rVV10 in our DFT code relaxed, mostly from a learned potential's proposal. Each element's binding energies are tied to one measured line, so the functionals' agreement on their size shows little, and it's their changes between members that test them. The runs have a frozen core, and on our test molecules r²SCAN's 2p shifts of Al, Si, P and S were on average 6 to 7% larger than all-electron PySCF's, by up to 0.6 eV, and some metals' were off by as large a share or more. A small shift whose initial- and final-state parts nearly cancel can be off by a larger one. A member with unlike atoms of an element gives the sort that its note names. Unless the quantity names an element, that atom can be of another element from one member to the next, as the one that binds comes first. Outside metals each face has its own zero, its vacuum level, so a change of binding energy between faces includes that of their potentials, and spectra wouldn't show it as it stands. Members can differ in their site and coverage, and their own records have the known errors."], "members": [{"member": "β-Si₃N₄(0001) with 6.0 NH₂ and 6.0 NH per nm²", "note": "2p3/2 of Cl in Cl2 (which has no bond to the surface), bonded to Cl; the mean of 1 at -5.59 and 1 at -4.33 in r²SCAN; counted from free Cl2's Cl bonded to Cl; its own record has a doubt; its sort is unchecked against measurements. At least one line's energy was slow to settle, probably as electrons drifted into a level that the hole pulls down, so every functional's value may include some or all of that transfer. At least one line's values, but for PBEsol's, are from a second start, which stops sooner, with less transfer of electrons, and where a transfer is real the first may be the better.", "HSE06": -4.81, "PBEsol": -5.0}, {"member": "hydroxylated monoclinic HfO₂(-111), with 2.3 terminal OH and 2.3 bridging OH per nm²", "note": "2p3/2 of Cl in Cl2, bonded to Cl, and to Hf of the surface; counted from free Cl2's Cl bonded to Cl; its own record has a doubt; its sort is unchecked against measurements. Its energy was slow to settle, probably as electrons drifted into a level that the hole pulls down, so every functional's value may include some or all of that transfer. Its values, but for PBEsol's, are from a second start, which stops sooner, with less transfer of electrons, and where a transfer is real the first may be the better.", "r²SCAN": -2.35, "HSE06": -2.07, "PBEsol": -2.46}]}]}